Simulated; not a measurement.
{"property": "binding energies and charge levels of a defect pair", "host": "4H-SiC", "formula": "SiC", "space_group": "P6_3mc", "defect": "P on a site of C next to vanadium (V, which isn't a vacancy) on a site of Si", "symbol": "P_C–V_Si", "method": "The defects' values and the gaps are calculated by DFT, and not measured. The main ones are the hybrid HSE06's, with r²SCAN's beside them where those were obtained. The program is the DFT code, a plane-wave PAW code, at 420 eV, with one mean-value k-point in each supercell. In every functional the cell is held at r²SCAN's lattice, and the host's sites and the distances between them are r²SCAN's. At each charge r²SCAN relaxed many starts in the small cell (sites, bonds made or broken, spins and random moves), and the best of those in the main cell. HSE06 then relaxed the best few at the charges that might be stable, with further starts where a carrier might settle on one atom. In the main cell the lowest states' energies add r²SCAN's change from that k-point to a 2×2×2 mesh. Charged cells have Kumagai and Oba's correction (Phys. Rev. B 89, 195205), by our own code, with the static permittivity. Band edges are the perfect crystal's in the same functional, a hybrid's from a coarse mesh plus r²SCAN's change to a fine one, and they aren't shifted to the measured gap. As a check of the size, r²SCAN's lowest structures were relaxed again in the large cell. There is no spin–orbit coupling, dispersion term or vibrational energy. Each run's spin is collinear and fixed. Open shells with no net spin were tried only on dangling bonds in a covalent crystal, or where some moments had turned over by themselves. Holes on separate anions were mostly tried only with parallel spins, so their net spin is undecided.", "known_error": "Against 60 measured levels of pairs, most of them in Si and none a deep one in an oxide, this method's HSE06 missed by 0.09 eV on average and by at most 0.42, so close levels or spins may be in the wrong order, and 14 of the 60 came out metastable or at or beyond a band's edge. Against 18 measured binding energies HSE06 missed by 0.21 eV on average and by at most 0.74, nearly always binding too strongly. Other functionals' values weren't checked against measurements. Levels in wide-gap oxides and nitrides are probably less sure, since they move with the share of exact exchange. The large cell moved about 95% of r²SCAN's levels and bindings by 0.09 eV or less, though it tends to move a layered host's further. Searching 61 defects again, with three times the random moves, found a lower state in HSE06 for 5 of them, by 0.2 to 0.5 eV, and at 7 of 183 stable charges.", "definitions": "The two parts are nearest neighbours of their kinds of site, and an interstitial lies beside its partner or on an atom beside it. A binding energy is the separate parts' energy less the pair's, so it's positive where they attract. At a fixed charge the parts share it in the cheapest way that their counted states allow, which may leave a hole (h⁺) or an electron (e⁻) to the crystal. At a given Fermi level each has its own stable charge, and electrons come and go at that level. A neutral defect is the lowest of its neutral state and its charged ones with their carriers given to the crystal, at the band's edge or self-trapped. Each charge has the lowest sites, shape and spin that were found for it, so a level may join states on unlike sites. Levels are thermodynamic. Stable charges, structures and unlabelled values are HSE06's. A level at or just beyond an edge is of a localised state, and may lie inside the real gap, above all where HSE06's is too narrow. Another functional's values are for the same charges, from its own valence band, and may lie outside its own gap. They're left out where no such state was obtained in it, or its lowest isn't counted. A state isn't counted if a carrier has over 30% of its weight spread on the far half of the atoms, so shallow, hydrogen-like levels are missing, and such a donor or acceptor shows as charged across the gap. Nor is one in which the host breaks down at an extreme charge, by joining its anions with more holes than the parts bring or by further atoms leaving their sites, though most that have a milder charge's shape do count, as do most pairs with v_O at +2. Such states weren't searched in full. A state's energy is its cell's less the perfect cell's, with its electrons exchanged at the valence band's top and no reservoir for its atoms. Its nearest atoms are in Å from its middle. An atom's moment is the spin in its share of the cell, which can be a neighbour's dangling bond's. A small v is a vacancy.", "notes_with_values_in_HSE06_unless_they_name_another_method": [], "band_gap_eV": {"HSE06": 3.14, "r2SCAN": 2.6}, "binding_energies": {"at_fixed_charge": [{"reaction": "P_C(+1) + V_Si(+1) → P_C–V_Si(+2)", "binding_eV": {"HSE06": 0.28, "r2SCAN": 0.27, "r2SCAN_in_the_large_cell": 0.28}}, {"reaction": "P_C(+1) + V_Si(0) → P_C–V_Si(+1)", "binding_eV": {"HSE06": 0.7, "r2SCAN": 0.73, "r2SCAN_in_the_large_cell": 0.74}}, {"reaction": "P_C(+1) + V_Si(-1) → P_C–V_Si(0)", "binding_eV": {"HSE06": 1.15, "r2SCAN": 1.23, "r2SCAN_in_the_large_cell": 1.24}}], "by_fermi_level_in_HSE06": [{"fermi_level": "the valence band's top", "reaction": "P_C(+1) + V_Si(+1) → P_C–V_Si(+2)", "binding_eV": {"HSE06": 0.28}}, {"fermi_level": "mid-gap", "reaction": "P_C(+1) + V_Si(0) + e⁻ → P_C–V_Si(0)", "binding_eV": {"HSE06": 0.76}}, {"fermi_level": "the conduction band's bottom", "reaction": "P_C(+1) + V_Si(-1) → P_C–V_Si(0)", "binding_eV": {"HSE06": 1.15}}], "between_neutral_defects_in_HSE06": {"binding_eV": {"HSE06": 2.33}, "with_their_carriers_in_the_crystal": ["P_C(+1)"]}, "further_apart_in_r2SCAN": {"charge": 2, "about": "Some pairings beyond nearest neighbours, on the nearest pair's kinds of site, each relaxed once at its spin, with no search. A negative energy means that it's bound more strongly.", "pairings": [{"sites_apart_Å": 3.15, "energy_above_the_nearest_pair_eV": {"r2SCAN": 0.6}}, {"sites_apart_Å": 3.61, "energy_above_the_nearest_pair_eV": {"r2SCAN": 0.64}}, {"sites_apart_Å": 4.4, "energy_above_the_nearest_pair_eV": {"r2SCAN": 0.58}}]}}, "stable_charges_in_HSE06": [2, 1, 0], "charge_transition_levels": [{"transition": "(+2/+1)", "above_valence_band_eV": {"HSE06": 0.66, "r2SCAN": 0.54, "r2SCAN_in_the_large_cell": 0.53}, "below_conduction_band_in_HSE06_eV": 2.48}, {"transition": "(+1/0)", "above_valence_band_eV": {"HSE06": 1.51, "r2SCAN": 1.26, "r2SCAN_in_the_large_cell": 1.25}, "below_conduction_band_in_HSE06_eV": 1.63}], "levels_at_or_just_beyond_an_edge_in_HSE06": [{"transition": "(0/-1)", "above_valence_band_eV": {"HSE06": 3.23, "r2SCAN": 2.83, "r2SCAN_in_the_large_cell": 2.77}, "below_conduction_band_in_HSE06_eV": -0.09}], "parts_alone": {"P_C": {"stable_charges_in_HSE06": [1], "charge_transition_levels": []}, "V_Si": {"stable_charges_in_HSE06": [1, 0, -1], "charge_transition_levels": [{"transition": "(+1/0)", "above_valence_band_eV": {"HSE06": 1.08, "r2SCAN": 0.99, "r2SCAN_in_the_large_cell": 0.99}, "below_conduction_band_in_HSE06_eV": 2.06}, {"transition": "(0/-1)", "above_valence_band_eV": {"HSE06": 1.96, "r2SCAN": 1.76, "r2SCAN_in_the_large_cell": 1.76}, "below_conduction_band_in_HSE06_eV": 1.18}]}}, "states": [{"method": "HSE06, with r²SCAN's change to the finer mesh in its energy", "charge": 2, "stable_for_fermi_levels_eV": [0.0, 0.66], "net_spin_μB": 0, "structure": "One P lies on a 4-fold site of C, with 3 Si at 2.18 to 2.19 Å and 1 V at 2.34 Å. One V lies 0.74 Å from a 4-fold site of Si, with 4 C at 1.89 to 2.30 Å, 1 P at 2.34 Å and 3 Si at 2.62 Å. Those two atoms are 2.34 Å apart.", "energy_eV": {"HSE06": -2779.164}, "of_which_Kumagai_Oba_correction_eV": 0.861, "nearest_atoms": ["P 0.00 0.00 1.17", "V 0.00 0.00 -1.17", "C 0.00 -1.89 -1.09", "C -1.63 0.94 -1.09", "C 1.64 0.95 -1.09", "Si 0.00 1.97 2.12", "Si 1.71 -0.98 2.12", "Si -1.71 -0.98 2.12", "C 0.00 0.00 -3.47", "Si 0.00 -1.87 -3.01", "Si -1.62 0.94 -3.01", "Si 1.62 0.94 -3.00"]}, {"method": "HSE06, with r²SCAN's change to the finer mesh in its energy", "charge": 1, "stable_for_fermi_levels_eV": [0.66, 1.51], "net_spin_μB": 1, "structure": "One P lies on a 4-fold site of C, with 3 Si at 2.17 Å and 1 V at 2.31 Å. One V lies 0.65 Å from a 4-fold site of Si, with 4 C at 1.89 to 2.40 Å, 1 P at 2.31 Å and 1 Si at 2.63 Å. Those two atoms are 2.31 Å apart. Its largest moments, in μB, are 0.96 on V.", "energy_eV": {"HSE06": -2778.503}, "of_which_Kumagai_Oba_correction_eV": 0.273, "nearest_atoms": ["P 0.02 -0.01 1.15", "V -0.02 0.01 -1.15", "C -1.66 0.95 -1.16", "C 0.03 -1.95 -1.19", "C 1.71 0.95 -1.19", "Si 0.03 1.96 2.06", "Si -1.68 -1.01 2.06", "Si 1.74 -1.00 2.05", "C 0.04 -0.02 -3.55", "Si -1.58 0.91 -3.07"], "next_state_found": {"method": "HSE06", "higher_by_eV": {"HSE06": 0.61}, "net_spin_μB": 1, "structure": "One P lies on a 4-fold site of C, with 3 Si at 2.16 Å and 1 V at 2.25 Å. One V lies 0.48 Å from a 4-fold site of Si, with 3 C at 1.90 to 1.97 Å and 1 P at 2.25 Å. Those two atoms are 2.25 Å apart. Its largest moments, in μB, are 0.98 on V."}}, {"method": "HSE06, with r²SCAN's change to the finer mesh in its energy", "charge": 0, "stable_for_fermi_levels_eV": [1.51, 3.14], "net_spin_μB": 2, "structure": "One P lies on a 4-fold site of C, with 3 Si at 2.15 to 2.16 Å and 1 V at 2.28 Å. One V lies 0.59 Å from a 4-fold site of Si, with 4 C at 1.99 to 2.47 Å and 1 P at 2.28 Å. Those two atoms are 2.28 Å apart. Its largest moments, in μB, are 1.74 on V.", "energy_eV": {"HSE06": -2776.993}, "of_which_Kumagai_Oba_correction_eV": 0, "nearest_atoms": ["P 0.00 0.00 1.14", "V 0.00 0.00 -1.14", "C 0.00 -1.99 -1.25", "C -1.72 0.99 -1.25", "C 1.73 1.00 -1.25", "Si 0.00 1.97 2.02", "Si 1.70 -0.98 2.02", "Si -1.71 -0.99 2.02", "C 0.00 0.00 -3.61"]}, {"method": "HSE06, with r²SCAN's change to the finer mesh in its energy", "charge": -1, "stable_for_fermi_levels_eV": null, "net_spin_μB": 3, "structure": "One V lies 0.64 Å from a 4-fold site of Si, with 4 C at 2.03 to 2.43 Å, 1 P at 2.30 Å and 1 Si at 2.64 Å. One P lies on a 4-fold site of C, with 3 Si at 2.15 Å and 1 V at 2.30 Å. Those two atoms are 2.30 Å apart. Its largest moments, in μB, are 2.21 on V.", "energy_eV": {"HSE06": -2773.759}, "of_which_Kumagai_Oba_correction_eV": 0.046}, {"method": "HSE06, with r²SCAN's change to the finer mesh in its energy", "charge": -2, "stable_for_fermi_levels_eV": null, "net_spin_μB": 4, "structure": "One P lies on a 4-fold site of C, with 3 Si at 2.13 to 2.14 Å and 1 V at 2.24 Å. One V lies 0.44 Å from a 4-fold site of Si, with 3 C at 2.00 to 2.03 Å and 1 P at 2.24 Å. Those two atoms are 2.24 Å apart. Its largest moments, in μB, are 2.27 on V and 0.10 on P.", "energy_eV": {"HSE06": -2769.552}, "of_which_Kumagai_Oba_correction_eV": 0.369}], "search": {"charges_tried": [-2, -1, 0, 1, 2, 3, 4], "r2SCAN_relaxations_in_the_small_cell": 356, "r2SCAN_relaxations_in_the_main_cell": 24, "HSE06_relaxations": 13}, "host_crystal": {"lattice": "relaxed in r²SCAN", "primitive_cell_Å": ["3.0775 0.0000 0.0000", "-1.5388 2.6652 0.0000", "0.0000 0.0000 10.0765"], "atoms_Å": ["Si 0.0000 0.0000 10.0762", "Si 0.0000 0.0000 5.0380", "Si 0.0000 1.7768 2.5194", "Si 1.5388 0.8884 7.5577", "C 0.0000 0.0000 1.8885", "C 0.0000 0.0000 6.9268", "C 0.0000 1.7768 4.4143", "C 1.5388 0.8884 9.4526"], "static_permittivity_in_r2SCAN_xx_yy_zz": [9.7, 9.7, 10.4], "supercells": {"small": {"atoms": 96, "nearest_image_Å": 10.7}, "main": {"atoms": 160, "nearest_image_Å": 12.3, "matrix": [[0, 4, 0], [2, -1, -1], [-5, -2, 0]], "k_point": [0.188, 0.145, 0.25]}, "large": {"atoms": 320, "nearest_image_Å": 15.9}}}, "run_times": ["search of many r²SCAN relaxations, four at a time, in the small cell, 11 runs (96 atoms): 557 to 3,280 s each on 16 vCPUs (AMD EPYC, Intel Xeon).", "r²SCAN relaxation, in the main cell, 28 runs: 28 to 202 s each on 8 vCPUs (AMD EPYC, Intel Xeon).", "HSE06 band edges, in the primitive cell (8 atoms): 8 s on 32 vCPUs (AMD EPYC).", "r²SCAN band edges, in the primitive cell, 2 runs (8 atoms): 6 to 10 s each on 32 vCPUs (AMD EPYC).", "HSE06 relaxation, in the main cell, 14 runs: 5 to 17 s each on one H100.", "r²SCAN single point, in the main cell on 2×2×2 k-points, 16 runs: 18 to 96 s each on 16 vCPUs (AMD EPYC).", "r²SCAN single point, in the main cell, 6 runs: 24 to 81 s each on 8 vCPUs (AMD EPYC, Intel Xeon).", "r²SCAN relaxation, in the large cell: 31 s on 32 vCPUs (AMD EPYC).", "r²SCAN relaxation, in the large cell, 4 runs: 5 to 9 s each on one H100."]}